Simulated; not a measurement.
{"formula": "CaPb2SnSe4", "space_group": "P2/m", "property": "band gap", "method": {"name": "HSE06, without phonons or spin–orbit coupling, but for the values that name the coupling", "program": "dft", "known_error": "In our tests on 27 semiconductors to which it gave under 1 eV, HSE06 missed the measured gap by 0.2 eV on average."}, "notes": ["The change that spin–orbit coupling makes to the gap is from HSE06 made self-consistent with it.", "In our tests on 16 gaps under 4 eV, HSE06 with the coupling was 0.2 eV narrower than measured on average, and it can be 1 eV narrower in an ionic crystal.", "Coordinates of k are in the reciprocal axes of the conventional cell."], "caution": "Some of these results are doubtful; see the notes after them.", "values": {"band_gap_eV": 0.42, "gap_type": "indirect", "valence_top_at": "Γ", "conduction_bottom_at": "zone-boundary point k = (0.5, 0.5, −0.5)", "least_direct_gap_eV": 0.47, "least_direct_gap_at": "Γ", "band_gap_with_spin_orbit_eV": 0.0}, "structure": {"cell": {"a": 7.42, "b": 4.27, "c": 7.425, "beta": 109.33}, "sites": [["Ca", "1a", 0, 0, 0], ["Pb", "1e", 0.5, 0.5, 0], ["Pb", "1g", 0.5, 0, 0.5], ["Sn", "1f", 0, 0.5, 0.5], ["Se", "2m", 0.2396, 0, 0.7491], ["Se", "2n", 0.2377, 0.5, 0.2437]], "relaxed_in": "r²SCAN+rVV10", "starting_structure": "a calculated one from the Alexandria database"}, "ground_state": {"method": "r²SCAN+rVV10", "program": "dft", "energy_above_hull_meV_per_atom": 26, "band_gap_eV": 0.27, "band_gap_with_spin_orbit_eV": 0.0, "magnetic_order": "none"}, "notes_on_the_results": {"notes": ["With the coupling, any gap is under 0.05 eV."]}, "run_times": {"this_property": ["HSE06 single point with band energies, 4 runs (8 atoms): from 20 s (45 k-points, bands at 3 k-points) to 44 s (80 k-points, bands at 2 k-points) on 16 vCPUs (Intel Xeon), summing to 2.1 min.", "HSE06+SOC single point with band energies (8 atoms, 45 k-points, bands at 1 k-point): 2.9 min on 16 vCPUs (Intel Xeon).", "Together these used 81 vCPU-minutes."]}}